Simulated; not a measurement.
{"formula": "LaMg7Cu5", "space_group": "Imm2", "property": "electric field gradients and quadrupole couplings", "method": {"name": "r²SCAN", "program": "dft", "known_error": "In our tests on 74 crystals, 83 quadrupole couplings of various elements lay typically 10% from the measured ones, and within 25% four times in five, though small ones can be far off."}, "notes": ["The gradients are for atoms at rest. Vzz is the tensor's principal value of largest size. A coupling is the size of eQVzz/h, for the isotope's tabulated quadrupole moment Q (Stone, IAEA, INDC(NDS)-0833, 2021). A site's number counts its element's sites in the structure's order."], "caution": "Some of these results are doubtful; see the notes after them.", "values": {"sites": {"La": {"Vzz_1e21_V_per_m2": 4.46, "asymmetry": 0.1, "isotope": "139La", "quadrupole_coupling_size_MHz": 22.2, "highest_NQR_line_MHz": 4.75}, "Mg1": {"Vzz_1e21_V_per_m2": 1.05, "asymmetry": 0.43, "isotope": "25Mg", "quadrupole_coupling_size_MHz": 5.04, "highest_NQR_line_MHz": 1.46}, "Mg2": {"Vzz_1e21_V_per_m2": -0.67, "asymmetry": 0.64, "isotope": "25Mg", "quadrupole_coupling_size_MHz": 3.25, "highest_NQR_line_MHz": 0.912}, "Mg3": {"Vzz_1e21_V_per_m2": -0.97, "asymmetry": 0.89, "isotope": "25Mg", "quadrupole_coupling_size_MHz": 4.65, "highest_NQR_line_MHz": 1.25}, "Mg4": {"Vzz_1e21_V_per_m2": -1.22, "asymmetry": 0.39, "isotope": "25Mg", "quadrupole_coupling_size_MHz": 5.89, "highest_NQR_line_MHz": 1.72}, "Mg5": {"Vzz_1e21_V_per_m2": -0.64, "asymmetry": 0.18, "isotope": "25Mg", "quadrupole_coupling_size_MHz": 3.1, "highest_NQR_line_MHz": 0.924}, "Cu1": {"Vzz_1e21_V_per_m2": -3.35, "asymmetry": 0.22, "Vzz_axis": "along b", "isotope": "63Cu", "quadrupole_coupling_size_MHz": 17.8, "highest_NQR_line_MHz": 8.99}, "Cu2": {"Vzz_1e21_V_per_m2": 2.67, "asymmetry": 0.72, "Vzz_axis": "at 82° to its shortest bond (to Cu)", "isotope": "63Cu", "quadrupole_coupling_size_MHz": 14.2, "highest_NQR_line_MHz": 7.71}}}, "structure": {"cell": {"a": 5.256, "b": 9.432, "c": 9.459}, "sites": [["La", "2a", 0, 0, 0], ["Mg", "2a", 0, 0, 0.3304], ["Mg", "2a", 0, 0, 0.6433], ["Mg", "2b", 0, 0.5, 0.259], ["Mg", "4d", 0, 0.2917, 0.4889], ["Mg", "4d", 0, 0.3472, 0.9682], ["Cu", "2b", 0, 0.5, 0.706], ["Cu", "8e", 0.2484, 0.2442, 0.2308]], "relaxed_in": "r²SCAN", "starting_structure": "a calculated one from the Alexandria database"}, "ground_state": {"method": "r²SCAN", "program": "dft", "energy_above_hull_meV_per_atom": 49, "magnetic_order": "none"}, "notes_on_the_results": {"notes": ["By Löwdin's projections, Cu1's d orbitals hold 9.81 electrons, and dxy + dx²−y² − (dxz + dyz)/2 − dz² is 0.00, with z along the axis of Vzz; Cu2's d orbitals hold 9.82 electrons, and dxy + dx²−y² − (dxz + dyz)/2 − dz² is −0.01, with z along the axis of Vzz. These counts move charge from anions to cations, so they compare only between sites with like neighbours, and to about 0.03 electron. A positive imbalance makes Vzz more positive, but uneven p orbitals, which aren't counted, often outweigh it.", "At La, Mg1, Mg2, Mg3, Mg4 and Mg5, a coarser mesh of k-points may change the gradient by up to a quarter, or by 0.04 × 10²¹ V/m² where it is small.", "Where the asymmetry is near 1, Vzz's sign and axis say little."]}, "run_times": {"this_property": ["r²SCAN single point with electric field gradients, 2 runs (13 atoms): 16 s (384 k-points) and 33 s (768 k-points) on 16 vCPUs (AMD EPYC).", "r²SCAN single point (13 atoms, 384 k-points): 23 s on 16 vCPUs (AMD EPYC).", "Together these used 19 vCPU-minutes."]}}